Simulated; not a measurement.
{"series": "Si on Ga in InGaZnO₄", "what_changes": "the dopant's concentration, and with it the shape of its ordered array", "about": "These values are gathered from the members' own records, and the series may have further members that aren't given here. A pair of members is compared in the methods that have both. The methods disagree on it if two put it in opposite orders, each by more than any stated margin, and it's otherwise too close to tell if one is within that margin. Signs are counted likewise. A percentage is null where the mean size is within the margin. Agreement between methods doesn't show that they're right.", "quantities": [{"quantity": "free electrons for each dopant, with holes negative", "methods_and_checks": ["Plane-wave PAW calculations in VASP 6.6.1 (our patched build) of ordered supercells with the undoped lattice, on r²SCAN's structures (with rVV10 in a layered host), with no spin–orbit coupling. Our own script unfolds their bands onto the host's."], "members": [{"member": "4% of the Ga sites (4.9×10²⁰ cm⁻³)", "r²SCAN": 1.0, "TASK": 1.0, "LAK": 1.0}, {"member": "6.25% of the Ga sites (7.7×10²⁰ cm⁻³)", "r²SCAN": 1.0, "TASK": 1.0, "LAK": 1.0}, {"member": "11.1% of the Ga sites (1.4×10²¹ cm⁻³)", "HSE06": 1.0, "r²SCAN": 1.0, "TASK": 1.0, "LAK": 1.0}, {"member": "25% of the Ga sites (3.1×10²¹ cm⁻³)", "note": "In HSE06, r²SCAN, TASK and LAK its effect on the Fermi level is uncertain.", "HSE06": 1.0, "r²SCAN": 1.0, "TASK": 1.0, "LAK": 1.0}], "agreement": {"margin": 0.15, "all methods": {"on_each_member's_sign": {"agree": 4, "disagree": 0}, "on_each_pair's_order": {"agree": 0, "disagree": 0, "too_close_to_tell": 6}}, "TASK against r²SCAN": {"on_each_member's_sign": {"agree": 4, "disagree": 0}, "on_each_pair's_order": {"agree": 0, "disagree": 0, "too_close_to_tell": 6}, "mean_difference": 0.0, "mean_absolute_difference_as_percent_of_the_mean_size": 0.0, "mean_absolute_difference_in_changes_between_members_as_percent_of_their_mean_size": null}, "LAK against r²SCAN": {"on_each_member's_sign": {"agree": 4, "disagree": 0}, "on_each_pair's_order": {"agree": 0, "disagree": 0, "too_close_to_tell": 6}, "mean_difference": 0.0, "mean_absolute_difference_as_percent_of_the_mean_size": 0.0, "mean_absolute_difference_in_changes_between_members_as_percent_of_their_mean_size": null}, "HSE06 against r²SCAN": {"on_each_member's_sign": {"agree": 2, "disagree": 0}, "on_each_pair's_order": {"agree": 0, "disagree": 0, "too_close_to_tell": 1}, "mean_difference": 0.0, "mean_absolute_difference_as_percent_of_the_mean_size": 0.0, "mean_absolute_difference_in_changes_between_members_as_percent_of_their_mean_size": null}}}, {"quantity": "the change in the gap between the host's band edges, at the undoped lattice, in eV", "methods_and_checks": ["Plane-wave PAW calculations in VASP 6.6.1 (our patched build) of ordered supercells with the undoped lattice, on r²SCAN's structures (with rVV10 in a layered host), with no spin–orbit coupling. Our own script unfolds their bands onto the host's. None of these functionals has the carriers' dynamical screening, which narrows a real doped crystal's gap, and only the hybrid has part of their exchange. The gap's narrowing by carriers missed our check: for Si in β-Ga₂O₃ and Zn in GaAs, HSE06 gave only about 12% of that inferred from measurements, and the meta-GGAs about 5%. For 11 isovalent dopants in tetrahedral hosts and In₂O₃, HSE06's change of gap, with the lattice free, always had the measured sign, and a median error of 0.02 eV, or 18% (15 to 34% in the meta-GGAs). It missed our check on the differences between one host's dopants. The array's shape matters. For 147 dopants in two shapes of cell, scaled to one concentration, r²SCAN's change of gap differed by a median of 0.012 eV (28% of it), and for one in ten by over 0.04 eV, or more than its own size. The edges are the host's own, at 0.33 of the way from Γ to Z and at Γ, and each is the mean of any states that the dopant splits, at one k-point of the cell. Its own states, a split-off one or another valley may lie further into the gap."], "members": [{"member": "4% of the Ga sites (4.9×10²⁰ cm⁻³)", "r²SCAN": -0.009, "TASK": -0.022, "LAK": -0.006}, {"member": "6.25% of the Ga sites (7.7×10²⁰ cm⁻³)", "r²SCAN": -0.002, "TASK": -0.023, "LAK": 0.003}, {"member": "11.1% of the Ga sites (1.4×10²¹ cm⁻³)", "HSE06": -0.131, "r²SCAN": 0.005, "TASK": -0.02, "LAK": 0.015}, {"member": "25% of the Ga sites (3.1×10²¹ cm⁻³)", "note": "In HSE06, r²SCAN, TASK and LAK its effect on the Fermi level is uncertain.", "HSE06": -0.258, "r²SCAN": 0.003, "TASK": -0.062, "LAK": 0.018}], "agreement": {"margin": 0.01, "all methods": {"on_each_member's_sign": {"agree": 0, "disagree": 2, "too_close_to_tell": 2}, "on_each_pair's_order": {"agree": 0, "disagree": 2, "too_close_to_tell": 4}}, "TASK against r²SCAN": {"on_each_member's_sign": {"agree": 0, "disagree": 0, "too_close_to_tell": 4}, "on_each_pair's_order": {"agree": 0, "disagree": 1, "too_close_to_tell": 5}, "mean_difference": -0.031, "mean_absolute_difference_as_percent_of_the_mean_size": null, "mean_absolute_difference_in_changes_between_members_as_percent_of_their_mean_size": null}, "LAK against r²SCAN": {"on_each_member's_sign": {"agree": 0, "disagree": 0, "too_close_to_tell": 4}, "on_each_pair's_order": {"agree": 2, "disagree": 0, "too_close_to_tell": 4}, "mean_difference": 0.00825, "mean_absolute_difference_as_percent_of_the_mean_size": null, "mean_absolute_difference_in_changes_between_members_as_percent_of_their_mean_size": null}, "HSE06 against r²SCAN": {"on_each_member's_sign": {"agree": 0, "disagree": 0, "too_close_to_tell": 2}, "on_each_pair's_order": {"agree": 0, "disagree": 0, "too_close_to_tell": 1}, "mean_difference": -0.199, "mean_absolute_difference_as_percent_of_the_mean_size": null, "mean_absolute_difference_in_changes_between_members_as_percent_of_their_mean_size": null}}}, {"quantity": "the change in the gap once the lattice is free, in eV", "methods_and_checks": ["Plane-wave PAW calculations in VASP 6.6.1 (our patched build) of ordered supercells with the undoped lattice, on r²SCAN's structures (with rVV10 in a layered host), with no spin–orbit coupling. Our own script unfolds their bands onto the host's. None of these functionals has the carriers' dynamical screening, which narrows a real doped crystal's gap, and only the hybrid has part of their exchange. The gap's narrowing by carriers missed our check: for Si in β-Ga₂O₃ and Zn in GaAs, HSE06 gave only about 12% of that inferred from measurements, and the meta-GGAs about 5%. For 11 isovalent dopants in tetrahedral hosts and In₂O₃, HSE06's change of gap, with the lattice free, always had the measured sign, and a median error of 0.02 eV, or 18% (15 to 34% in the meta-GGAs). It missed our check on the differences between one host's dopants. The array's shape matters. For 147 dopants in two shapes of cell, scaled to one concentration, r²SCAN's change of gap differed by a median of 0.012 eV (28% of it), and for one in ten by over 0.04 eV, or more than its own size. The edges are the host's own, at 0.33 of the way from Γ to Z and at Γ, and each is the mean of any states that the dopant splits, at one k-point of the cell. Its own states, a split-off one or another valley may lie further into the gap. To that is added the undoped host's change of gap, in r²SCAN, under the strain that would free the doped cell."], "members": [{"member": "4% of the Ga sites (4.9×10²⁰ cm⁻³)", "r²SCAN": -0.005, "TASK": -0.018, "LAK": -0.001}, {"member": "6.25% of the Ga sites (7.7×10²⁰ cm⁻³)", "r²SCAN": 0.005, "TASK": -0.016, "LAK": 0.01}, {"member": "11.1% of the Ga sites (1.4×10²¹ cm⁻³)", "HSE06": -0.119, "r²SCAN": 0.017, "TASK": -0.008, "LAK": 0.027}, {"member": "25% of the Ga sites (3.1×10²¹ cm⁻³)", "note": "In HSE06, r²SCAN, TASK and LAK its effect on the Fermi level is uncertain.", "HSE06": -0.233, "r²SCAN": 0.029, "TASK": -0.036, "LAK": 0.043}], "agreement": {"margin": 0.01, "all methods": {"on_each_member's_sign": {"agree": 0, "disagree": 2, "too_close_to_tell": 2}, "on_each_pair's_order": {"agree": 0, "disagree": 3, "too_close_to_tell": 3}}, "TASK against r²SCAN": {"on_each_member's_sign": {"agree": 0, "disagree": 1, "too_close_to_tell": 3}, "on_each_pair's_order": {"agree": 0, "disagree": 3, "too_close_to_tell": 3}, "mean_difference": -0.031, "mean_absolute_difference_as_percent_of_the_mean_size": 221.4, "mean_absolute_difference_in_changes_between_members_as_percent_of_their_mean_size": 140.4}, "LAK against r²SCAN": {"on_each_member's_sign": {"agree": 2, "disagree": 0, "too_close_to_tell": 2}, "on_each_pair's_order": {"agree": 5, "disagree": 0, "too_close_to_tell": 1}, "mean_difference": 0.00825, "mean_absolute_difference_as_percent_of_the_mean_size": 58.9, "mean_absolute_difference_in_changes_between_members_as_percent_of_their_mean_size": 30.7}, "HSE06 against r²SCAN": {"on_each_member's_sign": {"agree": 0, "disagree": 2}, "on_each_pair's_order": {"agree": 0, "disagree": 1}, "mean_difference": -0.199, "mean_absolute_difference_as_percent_of_the_mean_size": 865.2, "mean_absolute_difference_in_changes_between_members_as_percent_of_their_mean_size": 1050.0}}}, {"quantity": "the Fermi level's depth into the conduction band, in eV", "methods_and_checks": ["Plane-wave PAW calculations in VASP 6.6.1 (our patched build) of ordered supercells with the undoped lattice, on r²SCAN's structures (with rVV10 in a layered host), with no spin–orbit coupling. Our own script unfolds their bands onto the host's. The rise of the absorption edge, or of the Fermi level over the valence edge, missed our check: for 10 donors in oxides and GaN, HSE06's was always above the measured one, by a median of 0.24 eV, or 82%, and the meta-GGAs' by 0.23 to 0.29 eV. It had the right order in 39 of the 41 pairs of one lab's samples that differ by over 0.05 eV. Between two shapes of cell, for 120 donors and acceptors in r²SCAN, the dopant's effect on the Fermi level differed by a median of 0.006 eV (2% of its depth), and for one in ten by over 0.04 eV (9%). Its effect on the mass differed by under 4% of the mass for nine in ten."], "members": [{"member": "4% of the Ga sites (4.9×10²⁰ cm⁻³)", "r²SCAN": 0.788, "TASK": 0.716, "LAK": 0.762}, {"member": "6.25% of the Ga sites (7.7×10²⁰ cm⁻³)", "r²SCAN": 1.0, "TASK": 0.921, "LAK": 0.971}, {"member": "11.1% of the Ga sites (1.4×10²¹ cm⁻³)", "HSE06": 1.359, "r²SCAN": 1.328, "TASK": 1.244, "LAK": 1.298}, {"member": "25% of the Ga sites (3.1×10²¹ cm⁻³)", "note": "In HSE06, r²SCAN, TASK and LAK its effect on the Fermi level is uncertain.", "HSE06": 2.002, "r²SCAN": 1.885, "TASK": 1.803, "LAK": 1.852}], "agreement": {"margin": 0.03, "all methods": {"on_each_member's_sign": {"agree": 4, "disagree": 0}, "on_each_pair's_order": {"agree": 6, "disagree": 0}}, "TASK against r²SCAN": {"on_each_member's_sign": {"agree": 4, "disagree": 0}, "on_each_pair's_order": {"agree": 6, "disagree": 0}, "mean_difference": -0.0793, "mean_absolute_difference_as_percent_of_the_mean_size": 6.3, "mean_absolute_difference_in_changes_between_members_as_percent_of_their_mean_size": 1.1}, "LAK against r²SCAN": {"on_each_member's_sign": {"agree": 4, "disagree": 0}, "on_each_pair's_order": {"agree": 6, "disagree": 0}, "mean_difference": -0.0295, "mean_absolute_difference_as_percent_of_the_mean_size": 2.4, "mean_absolute_difference_in_changes_between_members_as_percent_of_their_mean_size": 0.6}, "HSE06 against r²SCAN": {"on_each_member's_sign": {"agree": 2, "disagree": 0}, "on_each_pair's_order": {"agree": 1, "disagree": 0}, "mean_difference": 0.074, "mean_absolute_difference_as_percent_of_the_mean_size": 4.6, "mean_absolute_difference_in_changes_between_members_as_percent_of_their_mean_size": 15.4}}}, {"quantity": "the electrons' optical mass, in free electron masses", "methods_and_checks": ["Plane-wave PAW calculations in VASP 6.6.1 (our patched build) of ordered supercells with the undoped lattice, on r²SCAN's structures (with rVV10 in a layered host), with no spin–orbit coupling. Our own script unfolds their bands onto the host's. The masses missed our check against measured plasma energies: for 10 pairs of host and dopant, HSE06's median error was 32%, and the meta-GGAs' 19 to 34%. In HSE06, Mo in In₂O₃ got no mass, and counts as a miss. P in Ge was within 1%, Sn in In₂O₃ about 10% too light, C in GaAs 45% too heavy, and Nb in SrTiO₃ 65% too light. Two labs' masses for Al in ZnO themselves differ by a factor of 1.8. Between two shapes of cell, for 120 donors and acceptors in r²SCAN, the dopant's effect on the Fermi level differed by a median of 0.006 eV (2% of its depth), and for one in ten by over 0.04 eV (9%). Its effect on the mass differed by under 4% of the mass for nine in ten."], "members": [{"member": "4% of the Ga sites (4.9×10²⁰ cm⁻³)", "r²SCAN": 0.354, "TASK": 0.368, "LAK": 0.359}, {"member": "6.25% of the Ga sites (7.7×10²⁰ cm⁻³)", "r²SCAN": 0.391, "TASK": 0.4, "LAK": 0.394}, {"member": "11.1% of the Ga sites (1.4×10²¹ cm⁻³)", "HSE06": 0.445, "r²SCAN": 0.468, "TASK": 0.477, "LAK": 0.468}, {"member": "25% of the Ga sites (3.1×10²¹ cm⁻³)", "note": "In HSE06, r²SCAN, TASK and LAK its effect on the Fermi level is uncertain.", "HSE06": 0.64, "r²SCAN": 0.692, "TASK": 0.691, "LAK": 0.68}], "agreement": {"margin": 0.05, "all methods": {"on_each_member's_sign": {"agree": 4, "disagree": 0}, "on_each_pair's_order": {"agree": 5, "disagree": 0, "too_close_to_tell": 1}}, "TASK against r²SCAN": {"on_each_member's_sign": {"agree": 4, "disagree": 0}, "on_each_pair's_order": {"agree": 5, "disagree": 0, "too_close_to_tell": 1}, "mean_difference": 0.00775, "mean_absolute_difference_as_percent_of_the_mean_size": 1.7, "mean_absolute_difference_in_changes_between_members_as_percent_of_their_mean_size": 4.1}, "LAK against r²SCAN": {"on_each_member's_sign": {"agree": 4, "disagree": 0}, "on_each_pair's_order": {"agree": 5, "disagree": 0, "too_close_to_tell": 1}, "mean_difference": -0.001, "mean_absolute_difference_as_percent_of_the_mean_size": 1.0, "mean_absolute_difference_in_changes_between_members_as_percent_of_their_mean_size": 4.9}, "HSE06 against r²SCAN": {"on_each_member's_sign": {"agree": 2, "disagree": 0}, "on_each_pair's_order": {"agree": 1, "disagree": 0}, "mean_difference": -0.0375, "mean_absolute_difference_as_percent_of_the_mean_size": 6.5, "mean_absolute_difference_in_changes_between_members_as_percent_of_their_mean_size": 12.9}}}, {"quantity": "the electrons' optical mass over that of the undoped host's rigid bands with as many, less one, in %", "methods_and_checks": ["Plane-wave PAW calculations in VASP 6.6.1 (our patched build) of ordered supercells with the undoped lattice, on r²SCAN's structures (with rVV10 in a layered host), with no spin–orbit coupling. Our own script unfolds their bands onto the host's. Between two shapes of cell, for 120 donors and acceptors in r²SCAN, the dopant's effect on the Fermi level differed by a median of 0.006 eV (2% of its depth), and for one in ten by over 0.04 eV (9%). Its effect on the mass differed by under 4% of the mass for nine in ten."], "members": [{"member": "4% of the Ga sites (4.9×10²⁰ cm⁻³)", "r²SCAN": 0.0, "TASK": 0.0, "LAK": 0.0}, {"member": "6.25% of the Ga sites (7.7×10²⁰ cm⁻³)", "r²SCAN": 0.0, "TASK": 0.0, "LAK": 0.0}, {"member": "11.1% of the Ga sites (1.4×10²¹ cm⁻³)", "HSE06": -2.0, "r²SCAN": 1.0, "TASK": 1.0, "LAK": 1.0}, {"member": "25% of the Ga sites (3.1×10²¹ cm⁻³)", "note": "In HSE06, r²SCAN, TASK and LAK its effect on the Fermi level is uncertain.", "HSE06": 1.0, "r²SCAN": 6.0, "TASK": 6.0, "LAK": 6.0}], "agreement": {"margin": 8.0, "all methods": {"on_each_member's_sign": {"agree": 0, "disagree": 0, "too_close_to_tell": 4}, "on_each_pair's_order": {"agree": 0, "disagree": 0, "too_close_to_tell": 6}}, "TASK against r²SCAN": {"on_each_member's_sign": {"agree": 0, "disagree": 0, "too_close_to_tell": 4}, "on_each_pair's_order": {"agree": 0, "disagree": 0, "too_close_to_tell": 6}, "mean_difference": 0.0, "mean_absolute_difference_as_percent_of_the_mean_size": null, "mean_absolute_difference_in_changes_between_members_as_percent_of_their_mean_size": null}, "LAK against r²SCAN": {"on_each_member's_sign": {"agree": 0, "disagree": 0, "too_close_to_tell": 4}, "on_each_pair's_order": {"agree": 0, "disagree": 0, "too_close_to_tell": 6}, "mean_difference": 0.0, "mean_absolute_difference_as_percent_of_the_mean_size": null, "mean_absolute_difference_in_changes_between_members_as_percent_of_their_mean_size": null}, "HSE06 against r²SCAN": {"on_each_member's_sign": {"agree": 0, "disagree": 0, "too_close_to_tell": 2}, "on_each_pair's_order": {"agree": 0, "disagree": 0, "too_close_to_tell": 1}, "mean_difference": -4.0, "mean_absolute_difference_as_percent_of_the_mean_size": null, "mean_absolute_difference_in_changes_between_members_as_percent_of_their_mean_size": null}}}, {"quantity": "the rise of the vertical absorption edge with electrons, at the undoped lattice, in eV", "methods_and_checks": ["Plane-wave PAW calculations in VASP 6.6.1 (our patched build) of ordered supercells with the undoped lattice, on r²SCAN's structures (with rVV10 in a layered host), with no spin–orbit coupling. Our own script unfolds their bands onto the host's. None of these functionals has the carriers' dynamical screening, which narrows a real doped crystal's gap, and only the hybrid has part of their exchange. The rise of the absorption edge, or of the Fermi level over the valence edge, missed our check: for 10 donors in oxides and GaN, HSE06's was always above the measured one, by a median of 0.24 eV, or 82%, and the meta-GGAs' by 0.23 to 0.29 eV. It had the right order in 39 of the 41 pairs of one lab's samples that differ by over 0.05 eV."], "members": [{"member": "4% of the Ga sites (4.9×10²⁰ cm⁻³)", "r²SCAN": 0.781, "TASK": 0.696, "LAK": 0.758}, {"member": "6.25% of the Ga sites (7.7×10²⁰ cm⁻³)", "r²SCAN": 0.999, "TASK": 0.901, "LAK": 0.976}, {"member": "11.1% of the Ga sites (1.4×10²¹ cm⁻³)", "HSE06": 1.237, "r²SCAN": 1.342, "TASK": 1.235, "LAK": 1.321}, {"member": "25% of the Ga sites (3.1×10²¹ cm⁻³)", "note": "In HSE06, r²SCAN, TASK and LAK its effect on the Fermi level is uncertain.", "HSE06": 1.745, "r²SCAN": 1.89, "TASK": 1.744, "LAK": 1.872}], "agreement": {"margin": 0.03, "all methods": {"on_each_member's_sign": {"agree": 4, "disagree": 0}, "on_each_pair's_order": {"agree": 6, "disagree": 0}}, "TASK against r²SCAN": {"on_each_member's_sign": {"agree": 4, "disagree": 0}, "on_each_pair's_order": {"agree": 6, "disagree": 0}, "mean_difference": -0.109, "mean_absolute_difference_as_percent_of_the_mean_size": 8.7, "mean_absolute_difference_in_changes_between_members_as_percent_of_their_mean_size": 5.2}, "LAK against r²SCAN": {"on_each_member's_sign": {"agree": 4, "disagree": 0}, "on_each_pair's_order": {"agree": 6, "disagree": 0}, "mean_difference": -0.0212, "mean_absolute_difference_as_percent_of_the_mean_size": 1.7, "mean_absolute_difference_in_changes_between_members_as_percent_of_their_mean_size": 0.5}, "HSE06 against r²SCAN": {"on_each_member's_sign": {"agree": 2, "disagree": 0}, "on_each_pair's_order": {"agree": 1, "disagree": 0}, "mean_difference": -0.125, "mean_absolute_difference_as_percent_of_the_mean_size": 7.7, "mean_absolute_difference_in_changes_between_members_as_percent_of_their_mean_size": 7.3}}}, {"quantity": "the lattice's mean linear strain over the dopants' density, in Å³", "methods_and_checks": ["r²SCAN in VASP 6.6.1 (our patched build): the stress of an ordered supercell, relaxed at the undoped lattice, over the host's stiffness. Against measured lattices, for 17 dopants in Si, Ge, diamond, GaAs, GaSb and two oxides, the median error in the strain over the dopants' density was 0.25 Å³, or 9%, with every sign right, which passed our check. In those oxides, Nb's in SrTiO₃ was 1% too large, and Sn's in In₂O₃ 37% too small. It has no layered host."], "members": [{"member": "4% of the Ga sites (4.9×10²⁰ cm⁻³)", "r²SCAN": -0.49}, {"member": "6.25% of the Ga sites (7.7×10²⁰ cm⁻³)", "r²SCAN": -0.53}, {"member": "11.1% of the Ga sites (1.4×10²¹ cm⁻³)", "r²SCAN": -0.53}, {"member": "25% of the Ga sites (3.1×10²¹ cm⁻³)", "note": "In HSE06, r²SCAN, TASK and LAK its effect on the Fermi level is uncertain.", "r²SCAN": -0.48}]}]}